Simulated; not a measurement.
{"formula": "SrSnO3", "space_group": "Pnma", "property": "core-level binding energy in X-ray photoemission", "of": {"line": "Sn 3d5/2"}, "method": {"name": "HSE06 without the valence electrons' spin–orbit coupling, with a core electron taken out of one atom in a supercell of 80 atoms, and the valence electrons relaxed (ΔSCF)", "program": "dft", "known_error": "In our tests without moments, this calculation in HSE06 put 15 measured lines of elements past Ti too low by 0.4 to 2.8 eV, so only differences between one element's crystals should be set against measurements."}, "notes": ["The hole leaves the supercell charged. The DFT code adds 0.51 eV for its periodic images, with the electrons' permittivity of 4.0 that it gives in r²SCAN.", "Counted from the valence band's top, an energy tells as much of that top as of the atom's charge, and a spectrum that is counted from the Fermi level would lie higher.", "The energies are the calculation's own, with no measured line to set their scale. In the supercell, the DFT code's search for a lower state of the electrons was off. Satellites, vibrations and surfaces are left out.", "The remaining notes are on the crystal's structure and ground state.", "The gap in r²SCAN is typically 20 to 30% too narrow, by our tests."], "structure": {"cell": {"a": 5.73, "b": 8.087, "c": 5.721}, "sites": [["Sr", "4c", 0.0268, 0.25, 0.4944], ["Sn", "4a", 0, 0, 0], ["O", "4c", 0.4865, 0.25, 0.5673], ["O", "8d", 0.2178, 0.5354, 0.7174]], "relaxed_in": "r²SCAN", "starting_structure": "a measured one from the Crystallography Open Database"}, "values": {"binding_energy_from_the_valence_band_top_eV": 480.81, "counted_from": "the valence band's top"}, "ground_state": {"method": "r²SCAN", "program": "dft", "energy_above_hull_meV_per_atom": 0, "magnetic_order": "none"}, "notes_on_the_results": {"notes": ["The same calculation in plain r²SCAN gives 484.03 eV. Part of that difference is the core's own, and alike in all of the element's crystals."]}, "run_times": {"this_property": ["HSE06 single point (20 atoms, 16 k-points): 15 s on 16 vCPUs (AMD EPYC).", "r²SCAN DFPT permittivity and Born charges with their ground state (20 atoms, 72 k-points, further k-points of its own for the field's response): 18 s on 16 vCPUs (AMD EPYC).", "pydefect, image-charge correction: 1 s on 4 vCPUs (Intel Xeon).", "HSE06 ΔSCF core-level binding energy from a ground state and a spin-polarised core-hole run (80 atoms, 4 k-points): 15 min on 32 vCPUs (AMD EPYC).", "r²SCAN single point (20 atoms, 16 k-points): 4 s on 4 vCPUs (AMD EPYC).", "r²SCAN ΔSCF core-level binding energy from a ground state and a spin-polarised core-hole run (80 atoms, 4 k-points): 44 s on 16 vCPUs (AMD EPYC).", "Together these used 8.1 vCPU-hours."]}}